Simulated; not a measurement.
{"material": "amorphous SiO₂/largely crystalline HfO₂ with an oxide layer of 75% Sn and 25% Lu", "family": "dipole layers between amorphous silica and largely crystalline hafnia", "design": {"dopant": "Lu", "codopant": "Sn", "share": 75}, "added_cations_1e14_per_cm2": {"Lu": 1.81, "Sn": 5.44}, "method": "Learned potentials made this structure. NEP89 quenched the two films, and PET-MAD relaxed them, and then, with every mass set to 25 u, melted the middle of the stack at 5000 K, held it at 3200 K for 4.5 ps, cooled it to 1400 K in 9 ps and then to 100 K, and relaxed it. r²SCAN at 500 eV (PAW, Γ point, dipole correction) then relaxed it for up to 12 steps, towards 0.12 eV/Å. Atoms tagged 0 stayed where the potentials put them, and those tagged 2 moved as one body. The undoped stacks' and crystalline oxides' values were calculated beforehand in the DFT code, with the same PAW files. A threshold shift is the vacuum step of a blank, which is the same stack with a layer of HfO₂, less this stack's.", "check_against_measurements": "This method missed its check: for six elements, differences between mean shifts were 0.32 V off, where 0.25 was allowed and predicting no change gives 0.44. That supports a large change's direction, and not its size. The other quantities are unchecked. No measured shift was compared for Lu. No measured shift was compared for Sn.", "limits": "There is no silicon channel, gate metal or fixed charge, and the layer was put at the interface by hand. The potentials have no explicit long-range electrostatics. PET-MAD's energies favour large dipoles more than r²SCAN's do, so it probably exaggerates differences between layers. The slab's free faces can set its gap. The melt's height is fixed by an assumed volume for each oxide, which the added thickness mostly repeats.", "note": "This is one small glass. Its step scatters from glass to glass by 0.6 to 1.2 V, depending on the layer, so only the mean of many is a prediction. A state's shares are as the DFT code divides it among the atoms, and another division would give other shares.", "zero_of_the_shifts": "The blank only adds HfO₂ to HfO₂, which should shift nothing, yet its vacuum step lies 0.26 ± 0.05 V from that of the stack with no layer, for an unknown cause. So the zero of these shifts is unsure by about that much, and those from the blank were mostly more negative than the measured ones. This layer's mean shift is negative from the blank and positive from the stack with no layer, so the calculation doesn't show which way it moves a threshold.", "threshold_shift_of_all_cells_V": {"mean": -0.09, "standard_error": 0.071, "cells": 122, "mean_from_the_stack_with_no_layer": 0.162}, "r2SCAN": {"vacuum_step_hafnia_less_silica_eV": -1.994, "slab_gap_eV": 2.853, "highest_filled_state_shares": {"O": 0.95, "Si": 0.01, "Hf": 0.03, "Lu": 0.0, "Sn": 0.02}, "lowest_empty_state_shares": {"O": 0.55, "Si": 0.01, "Hf": 0.12, "Lu": 0.01, "Sn": 0.31}, "threshold_shift_V": 0.376, "largest_force_left_eV_per_angstrom": 0.325, "dopants": {"Lu": {"effective_coordination_number": 4.84, "oxygen_bond_angstrom": 2.19, "share_of_its_oxygens_on_Si": 0.64, "share_of_its_oxygens_on_Hf": 0.55}, "Sn": {"effective_coordination_number": 5.36, "oxygen_bond_angstrom": 2.063, "share_of_its_oxygens_on_Si": 0.32, "share_of_its_oxygens_on_Hf": 0.61}}, "Si_O_Si_bridges": 40, "oxygens_on_one_Si": 16, "O_O_bonds": 0}, "structure_from_the_learned_potentials": {"cell_angstrom": [10.5, 10.5, 29.0], "elements": "O O O O Si O Si O O O O O Si O O Si Si Si O Si Si O O O Si O Si O O Si O O O Si O O O O O Si Si O O Si O O O O O Si Si O O O O O O Si Si O Si O O O Si Si O O Si O O Si O O Hf Hf O O O O O O O O O Hf Hf O Hf O Hf Hf Hf Hf O O Hf O Hf O O O O O O O O Hf Hf O Hf Hf Hf O O O Hf O O O O O O Hf O Hf O O O O O O Hf Hf O O O Hf O O O O Hf Hf O O O Lu O Sn O O O Lu O O O O O O O O Sn Sn Sn Sn Sn", "tags": "10110000110111101011100100001110110111110001000101110100000011100101001011211212112221121211122221221211121222221122222121121111121221211112221211111111111111111111111", "positions_angstrom": [[2.677, 7.844, 10.362], [8.443, 6.073, 7.704], [7.638, 7.652, 14.638], [4.721, 0.085, 18.147], [9.724, 2.888, 8.185], [2.887, 0.908, 7.889], [4.263, 3.494, 6.857], [10.034, 6.24, 5.694], [0.73, 9.372, 9.983], [4.081, 1.757, 12.287], [4.219, 4.968, 6.19], [9.609, 5.641, 13.12], [3.422, 1.839, 9.107], [5.267, 7.452, 10.056], [0.986, 5.283, 11.22], [7.697, 0.242, 5.715], [2.566, 2.356, 11.886], [8.454, 5.959, 6.07], [6.587, 2.124, 10.983], [2.504, 5.316, 11.827], [2.071, 4.882, 17.167], [3.634, 6.554, 8.052], [2.22, 6.694, 5.888], [8.75, 3.404, 11.667], [1.938, 1.7, 6.803], [7.77, 4.581, 5.48], [6.352, 8.117, 5.974], [4.83, 7.526, 5.83], [7.505, 4.266, 9.527], [5.289, 1.187, 11.231], [5.325, 6.533, 15.234], [3.028, 2.708, 6.101], [8.921, 8.754, 8.812], [8.725, 5.304, 9.116], [8.655, 2.882, 6.997], [8.943, 2.074, 9.412], [9.103, 6.197, 10.428], [5.534, 7.796, 12.974], [2.375, 2.217, 10.288], [7.914, 2.908, 10.395], [7.491, 9.409, 8.358], [9.236, 10.458, 5.271], [0.541, 7.594, 7.788], [1.201, 0.138, 13.341], [6.641, 9.567, 5.242], [3.904, 3.24, 8.449], [10.012, 4.357, 8.82], [6.771, 9.797, 9.741], [6.643, 8.289, 7.557], [3.82, 6.84, 9.698], [6.358, 6.842, 13.998], [1.926, 9.541, 12.352], [7.672, 0.173, 7.349], [7.941, 9.137, 12.355], [0.144, 10.117, 7.556], [0.609, 8.67, 5.387], [5.844, 3.1, 6.686], [0.024, 8.908, 8.636], [0.727, 7.261, 6.188], [7.322, 1.73, 5.162], [10.19, 6.132, 11.668], [2.696, 6.361, 13.034], [3.523, 5.477, 10.556], [1.306, 0.767, 5.631], [0.179, 10.134, 5.926], [1.452, 8.526, 11.159], [0.671, 2.4, 7.604], [6.771, 5.471, 13.244], [3.73, 6.478, 6.454], [7.495, 7.1, 5.428], [4.596, 0.992, 9.8], [7.357, 3.101, 6.069], [10.462, 7.413, 18.138], [9.839, 1.37, 16.413], [7.51, 7.07, 23.41], [1.09, 3.437, 19.564], [2.119, 0.353, 17.43], [8.658, 1.821, 23.837], [1.333, 1.558, 12.569], [8.984, 3.572, 22.024], [6.347, 3.952, 15.682], [10.247, 8.76, 20.236], [3.408, 5.317, 23.835], [1.01, 3.568, 21.832], [0.971, 8.82, 23.79], [3.561, 1.774, 17.629], [9.102, 1.715, 18.258], [8.659, 8.819, 23.838], [5.403, 5.175, 16.808], [6.259, 3.573, 21.825], [1.369, 0.048, 19.609], [6.192, 0.041, 19.636], [1.138, 7.199, 19.724], [7.51, 3.571, 23.411], [3.414, 8.824, 23.834], [6.218, 8.822, 23.779], [4.85, 8.823, 22.304], [7.209, 1.556, 17.516], [10.102, 8.821, 22.315], [3.413, 1.821, 23.834], [6.645, 0.086, 14.811], [3.73, 3.571, 22.017], [10.408, 1.801, 20.076], [4.804, 3.456, 17.996], [1.059, 5.531, 16.083], [3.734, 7.071, 22.024], [2.096, 3.284, 17.477], [4.849, 1.823, 22.304], [7.513, 0.069, 23.411], [0.969, 1.822, 23.792], [10.101, 1.822, 22.316], [2.263, 3.569, 23.414], [8.902, 8.835, 18.559], [2.463, 1.826, 19.562], [8.982, 7.074, 22.019], [6.213, 5.322, 23.782], [2.263, 7.071, 23.415], [6.26, 7.069, 21.823], [1.012, 7.074, 21.831], [10.145, 3.58, 18.181], [3.733, 0.073, 22.017], [4.805, 7.091, 17.968], [9.267, 8.968, 16.331], [2.268, 0.07, 23.416], [6.696, 5.308, 18.379], [6.112, 7.033, 19.619], [6.798, 8.886, 18.12], [5.314, 1.796, 20.153], [8.165, 0.1, 19.431], [0.966, 5.325, 23.783], [4.599, 1.57, 15.779], [8.656, 5.323, 23.834], [4.847, 5.32, 22.306], [0.559, 10.336, 16.191], [6.217, 1.824, 23.778], [5.091, 5.358, 20.259], [10.3, 5.308, 20.157], [6.022, 3.636, 19.634], [8.127, 7.068, 19.419], [8.986, 0.071, 22.025], [1.012, 0.07, 21.835], [6.261, 0.07, 21.825], [8.252, 9.491, 14.202], [10.097, 5.324, 22.31], [8.746, 5.822, 16.713], [5.435, 10.327, 12.099], [10.369, 10.326, 18.26], [4.385, 0.106, 14.191], [5.289, 8.822, 20.229], [8.235, 4.195, 13.377], [4.084, 8.91, 15.479], [2.298, 8.777, 19.568], [8.027, 2.459, 14.243], [2.967, 6.959, 14.958], [10.252, 10.254, 14.0], [7.969, 3.385, 19.357], [2.676, 3.833, 12.46], [1.947, 5.448, 18.726], [3.426, 5.299, 16.386], [0.289, 7.637, 11.852], [2.141, 0.261, 14.662], [1.194, 8.191, 15.547], [6.288, 8.654, 11.299], [6.675, 2.002, 15.674], [8.824, 5.17, 18.635], [10.19, 7.036, 16.158], [5.027, 8.871, 17.172]]}, "structure_after_r2SCAN": {"cell_angstrom": [10.5, 10.5, 29.0], "elements": "O O O O Si O Si O O O O O Si O O Si Si Si O Si Si O O O Si O Si O O Si O O O Si O O O O O Si Si O O Si O O O O O Si Si O O O O O O Si Si O Si O O O Si Si O O Si O O Si O O Hf Hf O O O O O O O O O Hf Hf O Hf O Hf Hf Hf Hf O O Hf O Hf O O O O O O O O Hf Hf O Hf Hf Hf O O O Hf O O O O O O Hf O Hf O O O O O O Hf Hf O O O Hf O O O O Hf Hf O O O Lu O Sn O O O Lu O O O O O O O O Sn Sn Sn Sn Sn", "tags": "10110000110111101011100100001110110111110001000101110100000011100101001011211212112221121211122221221211121222221122222121121111121221211112221211111111111111111111111", "positions_angstrom": [[2.841, 7.753, 10.233], [8.443, 6.073, 7.704], [7.922, 7.391, 14.334], [5.246, -0.691, 17.46], [9.724, 2.888, 8.185], [2.887, 0.908, 7.889], [4.263, 3.494, 6.857], [10.034, 6.24, 5.694], [0.807, 9.291, 9.956], [4.22, 1.589, 12.206], [4.219, 4.968, 6.19], [9.96, 5.616, 13.215], [3.5, 1.812, 9.076], [5.442, 7.292, 9.99], [1.096, 5.138, 11.111], [7.697, 0.242, 5.715], [2.742, 2.254, 11.859], [8.454, 5.959, 6.07], [6.734, 2.091, 11.051], [2.646, 5.165, 11.617], [2.457, 4.132, 16.451], [3.634, 6.554, 8.052], [2.22, 6.694, 5.888], [8.883, 3.438, 11.802], [1.938, 1.7, 6.803], [7.77, 4.581, 5.48], [6.352, 8.117, 5.974], [4.83, 7.526, 5.83], [7.577, 4.306, 9.654], [5.454, 1.114, 11.132], [5.729, 6.285, 15.022], [3.028, 2.708, 6.101], [8.918, 8.762, 8.847], [8.764, 5.327, 9.14], [8.655, 2.882, 6.997], [9.0, 2.113, 9.464], [9.232, 6.198, 10.468], [5.732, 7.641, 12.822], [2.473, 2.119, 10.283], [8.044, 2.957, 10.519], [7.491, 9.409, 8.358], [9.236, 10.458, 5.271], [0.541, 7.594, 7.788], [1.485, -0.003, 13.099], [6.641, 9.567, 5.242], [3.904, 3.24, 8.449], [10.012, 4.357, 8.82], [6.756, 9.827, 9.704], [6.643, 8.289, 7.557], [3.972, 6.74, 9.63], [6.655, 6.622, 13.69], [2.287, 9.528, 12.06], [7.672, 0.173, 7.349], [8.192, 8.864, 12.084], [0.144, 10.117, 7.556], [0.609, 8.67, 5.387], [5.844, 3.1, 6.686], [0.024, 8.908, 8.636], [0.727, 7.261, 6.188], [7.322, 1.73, 5.162], [10.381, 6.062, 11.645], [2.914, 6.308, 12.698], [3.662, 5.321, 10.37], [1.306, 0.767, 5.631], [0.179, 10.134, 5.926], [1.652, 8.437, 11.032], [0.671, 2.4, 7.604], [7.108, 5.296, 12.938], [3.73, 6.478, 6.454], [7.495, 7.1, 5.428], [4.751, 1.019, 9.695], [7.357, 3.101, 6.069], [10.692, 6.339, 17.403], [10.044, 0.53, 15.998], [8.075, 6.279, 22.745], [1.577, 2.755, 18.902], [2.579, -0.284, 17.0], [9.223, 1.03, 23.172], [1.487, 1.52, 12.575], [9.549, 2.781, 21.36], [6.658, 3.532, 14.954], [10.694, 7.883, 19.569], [3.973, 4.526, 23.17], [1.575, 2.777, 21.167], [1.536, 8.029, 23.125], [4.078, 1.1, 17.238], [9.492, 1.094, 17.774], [9.224, 8.028, 23.173], [5.716, 4.555, 16.33], [6.824, 2.782, 21.16], [1.92, -0.702, 18.974], [6.643, -0.735, 18.97], [1.535, 6.404, 19.024], [8.075, 2.78, 22.746], [3.979, 8.033, 23.169], [6.782, 8.031, 23.114], [5.415, 8.032, 21.639], [7.47, 1.327, 17.216], [10.666, 8.03, 21.65], [3.978, 1.03, 23.169], [6.964, -0.398, 14.597], [4.294, 2.78, 21.352], [10.913, 1.077, 19.386], [5.202, 2.879, 17.441], [1.479, 4.907, 15.41], [4.299, 6.28, 21.36], [2.553, 2.546, 16.84], [5.414, 1.032, 21.639], [8.078, -0.722, 22.746], [1.534, 1.031, 23.127], [10.666, 1.031, 21.652], [2.828, 2.778, 22.75], [9.367, 8.063, 17.894], [2.98, 1.165, 19.058], [9.547, 6.283, 21.354], [6.778, 4.53, 23.117], [2.828, 6.28, 22.75], [6.825, 6.278, 21.158], [1.577, 6.282, 21.166], [10.635, 2.94, 17.455], [4.298, -0.718, 21.353], [5.19, 6.34, 17.497], [9.687, 8.255, 15.8], [2.833, -0.721, 22.751], [7.251, 4.568, 17.666], [6.616, 6.244, 19.019], [7.288, 8.088, 17.481], [5.773, 1.035, 19.462], [8.605, -0.611, 18.708], [1.53, 4.534, 23.118], [4.969, 1.144, 15.34], [9.22, 4.532, 23.169], [5.412, 4.529, 21.641], [1.004, 9.623, 15.762], [6.782, 1.032, 23.113], [5.685, 4.533, 19.599], [10.879, 4.535, 19.528], [6.651, 2.834, 18.942], [8.607, 6.292, 18.786], [9.551, -0.72, 21.36], [1.577, -0.721, 21.17], [6.826, -0.721, 21.16], [8.626, 9.192, 13.914], [10.662, 4.533, 21.645], [9.134, 4.885, 15.688], [5.631, 10.208, 11.946], [10.895, 9.462, 17.736], [4.596, -0.374, 13.886], [5.799, 8.043, 19.585], [8.432, 3.991, 13.675], [4.22, 8.434, 15.135], [2.727, 7.964, 18.853], [8.559, 2.046, 14.145], [3.276, 6.482, 14.641], [10.607, 9.863, 13.66], [8.626, 2.842, 18.872], [2.878, 3.754, 12.374], [2.411, 4.729, 18.002], [3.814, 4.573, 15.683], [0.558, 7.54, 11.822], [2.445, -0.046, 14.406], [1.529, 7.642, 15.126], [6.467, 8.532, 11.154], [7.0, 1.53, 15.281], [9.386, 4.543, 17.863], [10.476, 6.31, 15.215], [5.565, 8.029, 16.486]]}, "run_times": ["melt and quench of 2 cells with the learned potential PET-MAD, 64 runs (167 atoms): 2,305 to 6,877 s each on 4 vCPUs (AMD EPYC, Intel Xeon).", "r²SCAN relaxation, 128 runs (167 atoms): 154 to 1,148 s each on 16 vCPUs (AMD EPYC, Intel Xeon).", "HSE06 single point, 4 runs (167 atoms): 559 to 958 s each on 16 vCPUs (AMD EPYC, Intel Xeon)."]}